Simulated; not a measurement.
{"formula": "TlNpNbO6", "space_group": "P-31c", "property": "effective masses", "method": {"name": "r²SCAN without spin–orbit coupling or phonons, as the bare bands' conductivity masses, averaged over each edge's carriers at 300 K", "program": "The DFT code and BoltzTraP2 26.3.1"}, "notes": ["A carrier's mass is the harmonic mean over directions.", "The distance to the next band is the least at one k-point, among the states within 0.1 eV of the edge.", "A density-of-states mass is that of one band with both spins which would hold as many carriers.", "The moments are held in their order, which a real crystal may have lost at 300 K. Another order, even of nearly the same energy, can halve or double a heavy mass.", "Values are capped at 50 mₑ. A heavier mass is only rough, and the interpolation's noise can make it far too light.", "In reality an actinide's 5f bands are much changed by spin–orbit coupling and by correlation, which are left out, so the figures for any edge that is made of them are only a rough guide.", "The remaining notes are on the crystal's structure and ground state.", "A partly filled 5f shell has several states in r²SCAN, and a calculation can end in one that is up to 0.1 eV per atom above the lowest, with another gap and another ranking of the magnetic orders.", "The ground state's moments on neptunium are the spins alone, without the orbital moments that spin–orbit coupling brings. The real moments on neptunium, and their order, may be quite different, or they may vanish.", "r²SCAN puts the filled 5f levels of neptunium too high and the empty ones too low, so the real gap may be much wider than r²SCAN's, as it was by 1.5 to 2 eV in our tests of three dioxides.", "With spin–orbit coupling a gap in r²SCAN is usually too narrow, so it needn't be nearer the real one than the gap without.", "r²SCAN can choose the wrong magnetic order, or give one to a crystal that really has none."], "caution": "Some of these results are doubtful; see the notes after them.", "structure": {"cell": {"a": 5.53, "c": 11.976}, "sites": [["Tl", "2b", 0, 0, 0], ["Np", "2c", "1/3", "2/3", 0.25], ["Nb", "2d", "2/3", "1/3", 0.25], ["O", "12i", 0.009, 0.3894, 0.6596]], "relaxed_in": "r²SCAN", "starting_structure": "a calculated one from the Alexandria database"}, "values": {"electron_mass_mₑ": 8.1, "electron_masses_by_direction_mₑ": {"in the ab plane": 5.5, "along c": "over 50"}, "electron_density_of_states_mass_mₑ": 9.7, "effective_density_of_conduction_states_at_300_K_per_cm3": 7.5e+20, "conduction_bottom_at": "M", "distance_to_the_next_conduction_band_of_its_spin_eV": 0.0, "distance_to_the_conduction_bottom_of_the_other_spin_eV": 0.18, "hole_mass_mₑ": 3.1, "hole_masses_by_direction_mₑ": {"in the ab plane": 5.8, "along c": 1.6}, "hole_density_of_states_mass_mₑ": 1.9, "effective_density_of_valence_states_at_300_K_per_cm3": 6.8e+19, "valence_top_at": "Γ", "distance_to_the_next_valence_band_of_its_spin_eV": 0.09, "distance_to_the_valence_top_of_the_other_spin_eV": 0.29}, "ground_state": {"method": "r²SCAN", "program": "dft", "energy_above_hull_meV_per_atom": 68, "magnetic_order": "ferromagnetic", "kind_of_order_is_decided_in_this_method": false}, "notes_on_the_results": {"notes": ["Electrons, whose edge lies at M: 5.54 mₑ in the ab plane and 99 along c, with a harmonic mean of 8.08. Their density-of-states mass, that of one band with both spins which would hold as many carriers as all their valleys do, is 9.66 mₑ. At the edge's own wavevector, the next band of its spin lies 0.03 eV higher. Among the states within 0.1 eV of the edge, that vertical distance falls to zero. The other spin's edge lies about 0.18 eV higher.", "The remaining notes are on the crystal's structure and ground state.", "The magnetic order is undecided, since the lowest states are too close to rank with confidence.", "The gap depends on the order: in r²SCAN and on the same k-points, another state, with opposed spins and no net moment, has a gap that is 0.12 eV wider."], "on_the_method": {"known_error": "We have no test on magnets or on bands as narrow as its electrons' and holes', whose masses depend strongly on the functional, and whose real carriers often hop as small polarons."}}, "run_times": {"this_property": ["r²SCAN single point with band energies, 5 runs (18 atoms, 192 k-points, spin-polarised): from 38 s (bands at 35 k-points) to 2.3 min (bands at 320 k-points) on 16 vCPUs (Intel Xeon), summing to 6.3 min.", "BoltzTraP2, band interpolation and Boltzmann transport (18 atoms, 17 bands, 201 irreducible k-points): 11 s on 4 vCPUs (AMD EPYC).", "Together these used 1.7 vCPU-hours."]}}